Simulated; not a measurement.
{"material": "ZrGa on AlGaAs₂(001)", "family": "metallic compounds on III–V and II–VI semiconductors", "design": {"semiconductor": "AlGaAs2", "face": "(001)", "contact": "ZrGa"}, "name": "ZrGa on AlGaAs₂(001)", "semiconductor": "AlGaAs2", "semiconductor_face": "(001)", "contact": "ZrGa", "contact_structure": "relaxed from COD 1522708", "contact_space_group": "I4_1/amd", "spin": "none, so any magnetic order is left out", "terminating_element": null, "segregated_element": null, "method": "Periodic cells of alternating semiconductor and contact, each with two interfaces and its own orientation of the contact, which takes the strain. The learned potential PET-MAD chose each cell's endings and arrangement. Our DFT code then relaxed all but the semiconductor's middle in r²SCAN (PAW, 480 eV). A barrier joins r²SCAN's Fermi level to the bulk's HSE06 band edges through the electrostatic potential in that middle, with spin–orbit coupling in the valence edge. It and the interface energy are means of the cell's two interfaces. The interface energy is against the bulk semiconductor and the strained contact, whose strain energy is the learned potential's, at the chemical potentials given, which are in the middle of any range that is left free, and against the pure element for any added atoms. That with no reservoir has each cell at the potentials that favour it least, of those that the two crystals allow with the difference between the two mixed elements held as given. A relaxation has settled once its forces are under 0.12 eV/Å and the next step promises under 0.03 eV, or once they are under 0.35 eV/Å and two steps have gained under 0.03 eV.", "check_against_measurements": {"summary": "This method failed its comparison with measurements on such contacts. Against 47 published barriers of cleanly laid contacts on III–V crystals, nearly all pure metals and two on an antimony-covered face, it was 0.30 eV off (root mean square), and 0.19 eV too low on average. The difference between two contacts on one crystal was 0.22 eV off, which is worse than the 0.17 eV of predicting none, though the difference between two semiconductors under one metal did beat that. These compounds, the ordered alloys and interface energies are unchecked. So these values are this method's, and aren't known to be a real contact's.", "properties": {}}, "notes": ["arsenic's chemical potential is against its layers as r²SCAN relaxed them, which lie much further apart than in grey arsenic", "every interface is clean and at 0 K; the search lets the outer 3 to 4 Å of each crystal mix, which for a reactive metal can take up most or all of the contact, as that may be only 11 Å thick", "the search is short and can miss the lowest arrangement, and the barriers have no image lowering or band bending", "the k-mesh is shifted to leave out the zone's centre, so states at a band's very edge aren't sampled; a negative barrier means that the Fermi level lies in the band, and its size is rough", "VASP supplied the band edges' small steps from the k-mesh to the true extrema, and the spin–orbit shift", "the two mixed elements' chemical potentials differ as the energies of formation of AlAs and GaAs do, or as nearly as the contact allows", "AlGaAs₂ is an ordered crystal, which stands for the alloy with equal parts", "a parent compound's calculated gap is 0.2 to 0.4 eV too narrow, so this crystal's is probably narrower than the real alloy's"], "caution": "Some of these results are doubtful; see the notes after them.", "electron_barrier_eV": 0.48, "hole_barrier_eV": 1.26, "hse06_band_gap_eV": 1.74, "interface_energy_J_per_m2": 0.25, "interface_energy_with_no_reservoir_J_per_m2": 0.97, "values_are": "means over the cells", "cells_without_a_result": 0, "barrier_standard_error_eV": 0.32, "barrier_standard_error_is": "from these cells' scatter", "chemical_potentials_against_the_elements_eV": {"Al": -0.79, "Ga": -0.45, "As": -0.45, "Zr": -1.01}, "cells": [{"contact_face": "(001)", "contact_strains_percent": [3.6, 3.6], "area_angstrom2": 80.6, "formula": "Al20As46Ga50Zr41", "electron_barrier_eV": 0.81, "hole_barrier_eV": 0.93, "interface_energy_J_per_m2": 0.2, "rough_electron_barriers_at_the_semiconductors_upper_and_lower_faces_from_the_field_in_its_middle_eV": [0.61, 1.01], "k_mesh": [4, 4, 1], "largest_force_eV_per_angstrom": 0.084, "relaxation_settled": true, "thickest_mixed_layer_angstrom": 2.0, "contact_atoms": 71, "contact_atoms_over_3.6_angstrom_from_the_semiconductors": 50, "structure_from_the_learned_potential": {"lattice_angstrom": [[4.015, 8.029, 0.0], [-8.029, 4.015, 0.0], [0.596, -1.011, 42.649]], "species": ["Ga", "Ga", "Ga", "Ga", "Ga", "Zr", "Zr", "Zr", "Zr", "Zr", "Zr", "Zr", "Zr", "Zr", "Zr", "As", "As", "As", "As", "As", "As", "Al", "Al", "Al", "Al", "Al", "As", "As", "As", "As", "As", "Ga", "Ga", "Ga", "Ga", "Ga", "As", "As", "As", "As", "As", "Al", "Al", "Al", "Al", "Al", "As", "As", "As", "As", "As", "Ga", "Ga", "Ga", "Ga", "Ga", "As", "As", "As", "As", "As", "Al", "Al", "Al", "Al", "Al", "As", "As", "As", "As", "As", "Ga", "Ga", "Ga", "Ga", "Ga", "As", "As", "As", "As", "As", "Al", "Al", "Al", "Al", "Al", "As", "As", "As", "As", "As", "Ga", "Ga", "Ga", "Ga", "Ga", "Zr", "As", "As", "As", "As", "As", "Zr", "Zr", "Zr", "Zr", "Zr", "Zr", "Zr", "Zr", "Zr", "Zr", "Ga", "Ga", "Ga", "Ga", "Ga", "Ga", "Ga", "Ga", "Ga", "Ga", "Zr", "Zr", "Zr", "Zr", "Zr", "Zr", "Zr", "Zr", "Zr", "Zr", "Ga", "Ga", "Ga", "Ga", "Ga", "Ga", "Ga", "Ga", "Ga", "Ga", "Zr", "Zr", "Zr", "Zr", "Zr", "Zr", "Zr", "Zr", "Zr", "Zr", "Ga", "Ga", "Ga", "Ga", "Ga"], "cartesian_positions_angstrom": [[-0.267, 5.074, -15.41], [-3.482, 2.68, -15.379], [-2.674, 8.289, -15.376], [2.957, 7.48, -15.376], [-5.878, 5.862, -15.362], [-5.529, 8.67, -14.879], [0.141, 7.892, -14.872], [-0.674, 2.272, -14.827], [-3.053, 5.473, -14.806], [-2.253, 11.089, -14.759], [-3.524, 2.66, -12.622], [-0.296, 5.013, -12.616], [-2.46, 8.222, -12.587], [2.888, 7.602, -12.584], [-5.897, 5.963, -12.578], [-5.131, 8.845, -12.26], [0.181, 7.844, -12.181], [-0.794, 2.264, -12.14], [-3.07, 5.448, -12.064], [-2.28, 11.133, -12.005], [1.314, 4.071, -10.606], [-1.788, 1.181, -10.0], [-2.15, 6.72, -9.98], [-2.09, 9.554, -9.943], [2.118, 6.404, -9.84], [-6.028, 5.879, -9.738], [0.084, 9.99, -8.786], [-0.079, 6.158, -8.614], [-3.977, 6.06, -8.453], [-3.962, 10.024, -8.423], [-0.043, 1.921, -8.424], [-3.938, 3.952, -7.198], [-0.056, 4.079, -7.166], [-0.018, 8.086, -7.127], [-4.045, 8.032, -7.007], [-3.978, 12.008, -6.982], [-5.932, 3.996, -5.68], [1.939, 4.025, -5.677], [1.984, 8.027, -5.658], [-2.008, 4.007, -5.686], [-1.996, 8.046, -5.651], [-2.007, 10.037, -4.256], [-6.022, 6.022, -4.256], [2.007, 6.022, -4.256], [-2.007, 2.007, -4.256], [-2.007, 6.022, -4.256], [0.0, 10.037, -2.844], [-4.015, 6.022, -2.844], [-4.015, 10.037, -2.844], [0.0, 2.007, -2.844], [0.0, 6.022, -2.844], [-4.015, 4.015, -1.422], [-4.015, 8.029, -1.422], [0.0, 0.0, -1.422], [0.0, 4.015, -1.422], [0.0, 8.029, -1.422], [-6.022, 4.015, 0.0], [2.007, 4.015, 0.0], [2.007, 8.029, 0.0], [-2.007, 4.015, 0.0], [-2.007, 8.029, 0.0], [-2.007, 10.037, 1.411], [-6.022, 6.022, 1.411], [2.007, 6.022, 1.411], [-2.007, 2.007, 1.411], [-2.007, 6.022, 1.411], [0.0, 10.037, 2.822], [-4.015, 6.022, 2.822], [-4.015, 10.037, 2.822], [0.0, 2.007, 2.822], [0.0, 6.022, 2.822], [-4.015, 4.015, 4.245], [-4.015, 8.029, 4.245], [0.0, 0.0, 4.245], [0.0, 4.015, 4.245], [0.0, 8.029, 4.245], [-6.015, 4.06, 5.681], [2.003, 3.998, 5.691], [2.006, 7.971, 5.678], [-2.0, 4.057, 5.704], [-2.015, 7.999, 5.651], [-2.03, 10.03, 6.964], [-1.914, 1.987, 6.997], [1.933, 5.966, 7.134], [-6.036, 6.044, 7.146], [-2.001, 6.078, 7.166], [0.059, 9.875, 8.345], [-4.005, 10.059, 8.499], [-4.04, 6.045, 8.552], [-0.029, 2.008, 8.574], [-0.025, 5.934, 8.695], [-1.1, 3.897, 9.779], [-3.617, 3.962, 9.901], [0.746, 7.91, 9.948], [3.464, 8.087, 9.95], [-3.761, 7.937, 10.105], [-1.832, 10.096, 10.157], [-0.568, 8.536, 12.085], [-6.904, 3.648, 12.102], [1.935, 5.226, 12.129], [-1.207, 2.826, 12.196], [-3.648, 6.02, 12.238], [2.271, 8.034, 12.567], [-4.066, 3.334, 12.674], [-0.827, 5.597, 12.696], [-3.351, 8.767, 12.727], [-6.45, 6.529, 12.733], [-0.474, 8.463, 14.833], [-6.898, 3.652, 14.838], [1.93, 5.242, 14.873], [-1.256, 2.866, 14.884], [-3.681, 6.066, 14.922], [2.338, 8.071, 15.395], [-0.87, 5.664, 15.448], [-4.085, 3.245, 15.446], [-6.49, 6.46, 15.466], [-3.275, 8.882, 15.477], [0.74, 6.873, 17.097], [-1.67, 10.08, 17.11], [-0.072, 1.238, 17.102], [-2.477, 4.452, 17.129], [-4.886, 7.674, 17.135], [-4.483, 10.487, 17.713], [-2.88, 1.635, 17.711], [-5.293, 4.85, 17.724], [0.334, 4.056, 17.721], [-2.064, 7.271, 17.724], [0.727, 6.869, 19.907], [-1.679, 10.078, 19.917], [-0.071, 1.244, 19.909], [-2.48, 4.459, 19.923], [-4.893, 7.669, 19.925], [-4.488, 10.481, 20.527], [-2.881, 1.649, 20.526], [-5.291, 4.859, 20.533], [0.328, 4.057, 20.53], [-2.08, 7.271, 20.533], [2.338, 8.071, 22.175], [-4.085, 3.253, 22.178], [-6.496, 6.463, 22.177], [-0.872, 5.664, 22.176], [-3.282, 8.875, 22.18], [1.936, 5.261, 22.784], [-0.471, 8.477, 22.792], [-6.897, 3.654, 22.796], [-1.275, 2.851, 22.792], [-3.682, 6.063, 22.793], [-3.274, 8.874, 24.995], [2.346, 8.08, 24.99], [-4.088, 3.254, 24.992], [-6.487, 6.455, 24.986], [-0.878, 5.667, 24.986], [-6.887, 3.65, 25.603], [-1.278, 2.861, 25.588], [-3.677, 6.059, 25.594], [1.942, 5.266, 25.57], [-0.479, 8.489, 25.594]]}, "structure_relaxed_in_r2scan": {"lattice_angstrom": [[4.015, 8.029, 0.0], [-8.029, 4.015, 0.0], [0.596, -1.004, 42.613]], "species": ["Ga", "Ga", "Ga", "Ga", "Ga", "Zr", "Zr", "Zr", "Zr", "Zr", "Zr", "Zr", "Zr", "Zr", "Zr", "As", "As", "As", "As", "As", "As", "Al", "Al", "Al", "Al", "Al", "As", "As", "As", "As", "As", "Ga", "Ga", "Ga", "Ga", "Ga", "As", "As", "As", "As", "As", "Al", "Al", "Al", "Al", "Al", "As", "As", "As", "As", "As", "Ga", "Ga", "Ga", "Ga", "Ga", "As", "As", "As", "As", "As", "Al", "Al", "Al", "Al", "Al", "As", "As", "As", "As", "As", "Ga", "Ga", "Ga", "Ga", "Ga", "As", "As", "As", "As", "As", "Al", "Al", "Al", "Al", "Al", "As", "As", "As", "As", "As", "Ga", "Ga", "Ga", "Ga", "Ga", "Zr", "As", "As", "As", "As", "As", "Zr", "Zr", "Zr", "Zr", "Zr", "Zr", "Zr", "Zr", "Zr", "Zr", "Ga", "Ga", "Ga", "Ga", "Ga", "Ga", "Ga", "Ga", "Ga", "Ga", "Zr", "Zr", "Zr", "Zr", "Zr", "Zr", "Zr", "Zr", "Zr", "Zr", "Ga", "Ga", "Ga", "Ga", "Ga", "Ga", "Ga", "Ga", "Ga", "Ga", "Zr", "Zr", "Zr", "Zr", "Zr", "Zr", "Zr", "Zr", "Zr", "Zr", "Ga", "Ga", "Ga", "Ga", "Ga"], "cartesian_positions_angstrom": [[-0.256, 5.054, -15.397], [-3.483, 2.673, -15.369], [-2.674, 8.289, -15.383], [2.955, 7.474, -15.373], [-5.878, 5.845, -15.378], [-5.49, 8.683, -14.863], [0.137, 7.878, -14.884], [-0.681, 2.246, -14.81], [-3.041, 5.472, -14.81], [-2.251, 11.074, -14.73], [-3.51, 2.645, -12.598], [-0.304, 5.025, -12.59], [-2.476, 8.228, -12.596], [2.867, 7.607, -12.559], [-5.941, 6.084, -12.571], [-5.142, 8.886, -12.224], [0.166, 7.843, -12.181], [-0.804, 2.266, -12.108], [-3.079, 5.482, -12.069], [-2.241, 11.146, -11.98], [1.29, 4.028, -10.588], [-1.779, 1.168, -10.003], [-2.135, 6.731, -9.985], [-2.084, 9.574, -9.95], [2.099, 6.385, -9.868], [-6.003, 5.796, -9.762], [0.096, 9.997, -8.773], [-0.08, 6.165, -8.598], [-3.962, 6.052, -8.454], [-3.973, 10.018, -8.425], [-0.022, 1.904, -8.426], [-3.931, 3.954, -7.195], [-0.045, 4.067, -7.18], [-0.015, 8.095, -7.113], [-4.056, 8.028, -7.014], [-3.972, 11.997, -6.977], [-5.927, 3.996, -5.674], [1.94, 4.024, -5.674], [1.988, 8.027, -5.653], [-1.999, 4.008, -5.684], [-2.006, 8.046, -5.65], [-2.007, 10.037, -4.256], [-6.022, 6.022, -4.256], [2.007, 6.022, -4.256], [-2.007, 2.007, -4.256], [-2.007, 6.022, -4.256], [0.0, 10.037, -2.844], [-4.015, 6.022, -2.844], [-4.015, 10.037, -2.844], [0.0, 2.007, -2.844], [0.0, 6.022, -2.844], [-4.015, 4.015, -1.422], [-4.015, 8.029, -1.422], [0.0, 0.0, -1.422], [0.0, 4.015, -1.422], [0.0, 8.029, -1.422], [-6.022, 4.015, 0.0], [2.007, 4.015, 0.0], [2.007, 8.029, 0.0], [-2.007, 4.015, 0.0], [-2.007, 8.029, 0.0], [-2.007, 10.037, 1.411], [-6.022, 6.022, 1.411], [2.007, 6.022, 1.411], [-2.007, 2.007, 1.411], [-2.007, 6.022, 1.411], [0.0, 10.037, 2.822], [-4.015, 6.022, 2.822], [-4.015, 10.037, 2.822], [0.0, 2.007, 2.822], [0.0, 6.022, 2.822], [-4.015, 4.015, 4.245], [-4.015, 8.029, 4.245], [0.0, 0.0, 4.245], [0.0, 4.015, 4.245], [0.0, 8.029, 4.245], [-6.012, 4.055, 5.67], [2.002, 4.001, 5.678], [2.003, 7.972, 5.669], [-2.002, 4.057, 5.696], [-2.018, 7.999, 5.647], [-2.023, 10.029, 6.967], [-1.919, 1.984, 7.008], [1.93, 5.966, 7.131], [-6.044, 6.043, 7.136], [-2.009, 6.072, 7.176], [0.051, 9.861, 8.36], [-4.008, 10.094, 8.471], [-4.062, 6.039, 8.552], [-0.023, 1.99, 8.566], [-0.021, 5.933, 8.676], [-1.104, 3.875, 9.749], [-3.602, 3.968, 9.904], [0.709, 7.933, 9.943], [3.44, 8.076, 9.986], [-3.798, 7.944, 10.091], [-1.872, 10.13, 10.183], [-0.561, 8.569, 12.082], [-6.897, 3.646, 12.124], [1.932, 5.227, 12.124], [-1.234, 2.812, 12.182], [-3.651, 6.022, 12.232], [2.266, 8.053, 12.562], [-4.097, 3.328, 12.688], [-0.83, 5.598, 12.695], [-3.316, 8.755, 12.709], [-6.473, 6.518, 12.728], [-0.442, 8.466, 14.826], [-6.903, 3.665, 14.845], [1.939, 5.254, 14.885], [-1.236, 2.895, 14.896], [-3.674, 6.074, 14.937], [2.35, 8.081, 15.418], [-0.863, 5.674, 15.449], [-4.074, 3.252, 15.469], [-6.482, 6.46, 15.466], [-3.266, 8.88, 15.485], [0.747, 6.877, 17.102], [-1.664, 10.081, 17.109], [-0.068, 1.244, 17.118], [-2.47, 4.458, 17.136], [-4.88, 7.679, 17.142], [-4.478, 10.49, 17.698], [-2.873, 1.643, 17.696], [-5.283, 4.857, 17.702], [0.334, 4.056, 17.69], [-2.063, 7.274, 17.706], [0.736, 6.875, 19.919], [-1.67, 10.079, 19.926], [-0.068, 1.25, 19.924], [-2.472, 4.457, 19.935], [-4.884, 7.67, 19.938], [-4.483, 10.482, 20.52], [-2.877, 1.651, 20.52], [-5.285, 4.861, 20.526], [0.335, 4.059, 20.524], [-2.074, 7.271, 20.525], [2.34, 8.072, 22.159], [-4.087, 3.254, 22.164], [-6.494, 6.465, 22.166], [-0.867, 5.667, 22.16], [-3.279, 8.875, 22.162], [1.939, 5.266, 22.747], [-0.471, 8.475, 22.754], [-6.893, 3.654, 22.764], [-1.274, 2.856, 22.754], [-3.678, 6.06, 22.756], [-3.286, 8.875, 24.986], [2.343, 8.084, 24.988], [-4.075, 3.25, 24.988], [-6.485, 6.459, 24.994], [-0.873, 5.663, 24.988], [-6.89, 3.649, 25.573], [-1.267, 2.851, 25.558], [-3.674, 6.055, 25.567], [1.946, 5.263, 25.54], [-0.48, 8.488, 25.566]]}}, {"contact_face": "(001)", "contact_strains_percent": [3.6, 3.6], "area_angstrom2": 64.5, "formula": "Al16As36Ga32Zr24", "electron_barrier_eV": 0.16, "hole_barrier_eV": 1.58, "interface_energy_J_per_m2": 0.31, "rough_electron_barriers_at_the_semiconductors_upper_and_lower_faces_from_the_field_in_its_middle_eV": [0.08, 0.23], "k_mesh": [4, 4, 1], "largest_force_eV_per_angstrom": 0.064, "relaxation_settled": true, "thickest_mixed_layer_angstrom": 0.0, "contact_atoms": 40, "contact_atoms_over_3.6_angstrom_from_the_semiconductors": 24, "structure_from_the_learned_potential": {"lattice_angstrom": [[8.029, 0.0, 0.0], [0.0, 8.029, 0.0], [-0.036, -0.009, 36.553]], "species": ["Ga", "Ga", "Ga", "Ga", "Zr", "Zr", "Zr", "Zr", "Zr", "Zr", "Zr", "Zr", "As", "As", "As", "As", "Al", "Al", "Al", "Al", "As", "As", "As", "As", "Ga", "Ga", "Ga", "Ga", "As", "As", "As", "As", "Al", "Al", "Al", "Al", "As", "As", "As", "As", "Ga", "Ga", "Ga", "Ga", "As", "As", "As", "As", "Al", "Al", "Al", "Al", "As", "As", "As", "As", "Ga", "Ga", "Ga", "Ga", "As", "As", "As", "As", "Al", "Al", "Al", "Al", "As", "As", "As", "As", "Ga", "Ga", "Ga", "Ga", "As", "As", "As", "As", "Zr", "Zr", "Zr", "Zr", "Zr", "Zr", "Zr", "Zr", "Ga", "Ga", "Ga", "Ga", "Ga", "Ga", "Ga", "Ga", "Zr", "Zr", "Zr", "Zr", "Zr", "Zr", "Zr", "Zr", "Ga", "Ga", "Ga", "Ga"], "cartesian_positions_angstrom": [[4.028, 6.03, -14.95], [8.043, 6.032, -14.95], [4.028, 2.017, -14.95], [0.014, 2.015, -14.95], [6.038, 4.022, -14.293], [2.018, 4.022, -14.293], [2.023, 0.007, -14.292], [6.033, 0.007, -14.292], [0.014, 6.023, -12.233], [4.029, 6.03, -12.233], [4.029, 2.007, -12.233], [0.015, 2.014, -12.233], [6.035, 4.02, -11.523], [2.02, 8.034, -11.522], [6.038, 8.034, -11.522], [2.024, 4.02, -11.523], [2.018, 6.028, -9.948], [2.018, 2.014, -9.949], [6.032, 6.028, -9.949], [6.032, 2.014, -9.948], [0.008, 6.024, -8.55], [0.008, 2.01, -8.55], [4.023, 6.025, -8.55], [4.023, 2.009, -8.55], [4.017, 4.018, -7.091], [4.017, 8.032, -7.09], [0.002, 4.017, -7.09], [8.031, 8.032, -7.09], [6.025, 0.0, -5.694], [6.024, 4.015, -5.694], [2.01, 0.0, -5.694], [2.01, 4.015, -5.694], [6.022, 6.022, -4.256], [6.022, 2.007, -4.256], [2.007, 6.022, -4.256], [2.007, 2.007, -4.256], [0.0, 6.022, -2.844], [0.0, 2.007, -2.844], [4.015, 6.022, -2.844], [4.015, 2.007, -2.844], [0.0, 0.0, -1.422], [0.0, 4.015, -1.422], [4.015, 0.0, -1.422], [4.015, 4.015, -1.422], [6.022, 0.0, 0.0], [6.022, 4.015, 0.0], [2.007, 0.0, 0.0], [2.007, 4.015, 0.0], [6.022, 6.022, 1.411], [6.022, 2.007, 1.411], [2.007, 6.022, 1.411], [2.007, 2.007, 1.411], [0.0, 6.022, 2.822], [0.0, 2.007, 2.822], [4.015, 6.022, 2.822], [4.015, 2.007, 2.822], [0.0, 0.0, 4.245], [0.0, 4.015, 4.245], [4.015, 0.0, 4.245], [4.015, 4.015, 4.245], [6.023, -0.005, 5.701], [6.022, 4.01, 5.702], [2.008, -0.005, 5.7], [2.008, 4.01, 5.7], [2.001, 2.003, 7.078], [2.001, 6.018, 7.078], [6.016, 6.018, 7.08], [6.016, 2.003, 7.08], [4.006, 1.996, 8.523], [8.024, 1.996, 8.523], [8.024, 6.011, 8.523], [4.006, 6.01, 8.523], [4.011, 8.018, 9.937], [8.025, 4.004, 9.937], [4.011, 4.004, 9.939], [8.025, 8.018, 9.938], [2.001, 8.014, 11.547], [1.999, 4.0, 11.547], [6.014, 8.014, 11.547], [6.016, 4.0, 11.547], [4.008, 1.992, 12.199], [4.009, 6.005, 12.199], [8.023, 6.007, 12.199], [8.022, 1.99, 12.199], [1.986, 8.027, 14.285], [6.002, 8.027, 14.286], [1.987, 4.012, 14.286], [6.001, 4.013, 14.286], [3.994, 2.006, 14.92], [3.994, 6.021, 14.92], [8.009, 6.021, 14.92], [8.009, 2.006, 14.92], [3.997, 8.027, 16.56], [3.997, 4.012, 16.56], [8.011, 8.027, 16.56], [8.011, 4.012, 16.56], [6.004, 2.004, 17.172], [6.004, 6.018, 17.172], [1.989, 2.004, 17.172], [1.989, 6.018, 17.172], [3.992, 4.009, 19.361], [3.992, 8.024, 19.362], [8.006, 4.009, 19.362], [8.006, 8.024, 19.361], [1.985, 2.003, 19.975], [1.985, 6.018, 19.975], [6.0, 2.003, 19.975], [6.0, 6.018, 19.975]]}, "structure_relaxed_in_r2scan": {"lattice_angstrom": [[8.029, 0.0, 0.0], [0.0, 8.029, 0.0], [-0.031, -0.017, 36.532]], "species": ["Ga", "Ga", "Ga", "Ga", "Zr", "Zr", "Zr", "Zr", "Zr", "Zr", "Zr", "Zr", "As", "As", "As", "As", "Al", "Al", "Al", "Al", "As", "As", "As", "As", "Ga", "Ga", "Ga", "Ga", "As", "As", "As", "As", "Al", "Al", "Al", "Al", "As", "As", "As", "As", "Ga", "Ga", "Ga", "Ga", "As", "As", "As", "As", "Al", "Al", "Al", "Al", "As", "As", "As", "As", "Ga", "Ga", "Ga", "Ga", "As", "As", "As", "As", "Al", "Al", "Al", "Al", "As", "As", "As", "As", "Ga", "Ga", "Ga", "Ga", "As", "As", "As", "As", "Zr", "Zr", "Zr", "Zr", "Zr", "Zr", "Zr", "Zr", "Ga", "Ga", "Ga", "Ga", "Ga", "Ga", "Ga", "Ga", "Zr", "Zr", "Zr", "Zr", "Zr", "Zr", "Zr", "Zr", "Ga", "Ga", "Ga", "Ga"], "cartesian_positions_angstrom": [[4.027, 6.028, -14.989], [8.041, 6.028, -14.989], [4.027, 2.013, -14.989], [0.012, 2.013, -14.989], [6.033, 4.02, -14.335], [2.018, 4.02, -14.335], [2.019, 0.006, -14.335], [6.033, 0.006, -14.335], [0.016, 6.026, -12.29], [4.03, 6.027, -12.289], [4.03, 2.011, -12.289], [0.016, 2.012, -12.289], [6.037, 4.019, -11.556], [2.023, 8.034, -11.556], [6.038, 8.034, -11.556], [2.023, 4.019, -11.556], [2.01, 6.026, -9.962], [2.01, 2.011, -9.962], [6.025, 6.026, -9.962], [6.025, 2.011, -9.962], [0.002, 6.024, -8.538], [0.002, 2.01, -8.538], [4.017, 6.024, -8.538], [4.017, 2.01, -8.538], [4.016, 4.017, -7.1], [4.016, 8.031, -7.1], [0.001, 4.017, -7.1], [8.03, 8.031, -7.1], [6.023, 0.0, -5.674], [6.023, 4.015, -5.674], [2.008, 0.0, -5.674], [2.008, 4.015, -5.674], [6.022, 6.022, -4.256], [6.022, 2.007, -4.256], [2.007, 6.022, -4.256], [2.007, 2.007, -4.256], [0.0, 6.022, -2.844], [0.0, 2.007, -2.844], [4.015, 6.022, -2.844], [4.015, 2.007, -2.844], [0.0, 0.0, -1.422], [0.0, 4.015, -1.422], [4.015, 0.0, -1.422], [4.015, 4.015, -1.422], [6.022, 0.0, 0.0], [6.022, 4.015, 0.0], [2.007, 0.0, 0.0], [2.007, 4.015, 0.0], [6.022, 6.022, 1.411], [6.022, 2.007, 1.411], [2.007, 6.022, 1.411], [2.007, 2.007, 1.411], [0.0, 6.022, 2.822], [0.0, 2.007, 2.822], [4.015, 6.022, 2.822], [4.015, 2.007, 2.822], [0.0, 0.0, 4.245], [0.0, 4.015, 4.245], [4.015, 0.0, 4.245], [4.015, 4.015, 4.245], [6.022, 0.004, 5.678], [6.022, 4.019, 5.678], [2.007, 0.004, 5.678], [2.007, 4.019, 5.678], [2.006, 2.012, 7.098], [2.006, 6.027, 7.098], [6.021, 6.027, 7.097], [6.021, 2.012, 7.097], [4.014, 2.013, 8.523], [8.028, 2.013, 8.523], [8.028, 6.028, 8.523], [4.014, 6.028, 8.523], [4.011, 8.03, 9.962], [8.026, 4.016, 9.963], [4.011, 4.016, 9.963], [8.026, 8.03, 9.963], [2.003, 7.993, 11.641], [2.0, 3.978, 11.64], [6.015, 7.993, 11.641], [6.018, 3.978, 11.64], [4.01, 1.974, 12.128], [4.012, 5.988, 12.128], [8.026, 5.99, 12.128], [8.024, 1.971, 12.128], [1.987, 8.02, 14.319], [6.002, 8.02, 14.319], [1.987, 4.005, 14.318], [6.002, 4.005, 14.318], [3.996, 1.994, 14.864], [3.996, 6.009, 14.864], [8.011, 6.009, 14.864], [8.011, 1.994, 14.864], [3.996, 8.018, 16.541], [3.996, 4.003, 16.541], [8.011, 8.018, 16.542], [8.011, 4.003, 16.541], [6.004, 1.995, 17.119], [6.004, 6.01, 17.119], [1.989, 1.995, 17.119], [1.989, 6.01, 17.119], [3.996, 4.004, 19.33], [3.996, 8.018, 19.33], [8.01, 4.004, 19.33], [8.01, 8.018, 19.33], [1.988, 1.996, 19.915], [1.988, 6.011, 19.915], [6.003, 1.996, 19.915], [6.003, 6.011, 19.915]]}}], "notes_on_the_results": {"notes": ["at electron barriers under 0.18 eV the Fermi level is inside r²SCAN's own conduction band, whose electrons may hold the barrier up", "in 1 of its 2 cells the two crystals have mixed, so the interface isn't abrupt: the barrier there is that of the mixed layer found, and not of the contact's own crystal and face, and the interface energy includes the heat of that reaction, as far as this thin cell and short search let it go", "the search could add or remove atoms at the chemical potentials given, as if from a reservoir, and the interface energy includes what that gained; had the two crystals been their only source, with pure elements left over or the alloy's proportions shifted, the same cells would give 0.97 J/m², or less if those elements reacted in turn", "along (001) this ordered alloy is a stack of pure planes, and the search tried only three of each face's four endings, so which parent compound's layer meets the contact, and a surplus of up to a plane, may come from that limit or from only a slight preference"]}, "run_times": ["structure search with the learned potential PET-MAD, 2 runs (108 to 157 atoms): 479 to 715 s each on 16 vCPUs (AMD EPYC, Intel Xeon).", "r²SCAN relaxation in our DFT code, 2 runs (108 to 157 atoms): 170 to 174 s each on 16 vCPUs (AMD EPYC, Intel Xeon).", "r²SCAN single point in our DFT code (157 atoms): 391 s on 60 vCPUs (AMD EPYC).", "r²SCAN single point in our DFT code (108 atoms): 124 s on 16 vCPUs (AMD EPYC)."]}